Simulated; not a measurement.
{"formula": "ZnInAlSe4", "space_group": "I-4", "property": "effective masses", "method": {"name": "r²SCAN+rVV10 without spin–orbit coupling or phonons, as the bare bands' conductivity masses, averaged over each edge's carriers at 300 K", "program": "The DFT code and BoltzTraP2 26.3.1", "known_error": "In our tests against HSE06 with spin–orbit coupling, r²SCAN's mean masses were 8% off for the electrons of 12 semiconductors and 13% off for the holes of nine, which were mostly too light."}, "notes": ["A carrier's mass is the harmonic mean over directions.", "The distance to the next band is the least at one k-point, among the states within 0.1 eV of the edge.", "Spin–orbit coupling on its heavy atoms can change the masses markedly.", "Spin–orbit coupling splits a degenerate valence top, and can make the holes' density-of-states mass lighter.", "The remaining notes are on the crystal's structure and ground state.", "The gap in r²SCAN+rVV10 is typically 20 to 30% too narrow, by our tests."], "values": {"electron_mass_mₑ": 0.2, "electron_masses_by_direction_mₑ": {"in the ab plane": 0.18, "along c": 0.25}, "electron_density_of_states_mass_mₑ": 0.19, "effective_density_of_conduction_states_at_300_K_per_cm3": 2.1e+18, "conduction_bottom_at": "Γ", "distance_to_the_next_conduction_band_eV": 1.06, "hole_mass_mₑ": 0.74, "hole_masses_by_direction_mₑ": {"in the ab plane": 0.68, "along c": 0.89}, "hole_density_of_states_mass_mₑ": 2.0, "effective_density_of_valence_states_at_300_K_per_cm3": 7.3e+19, "valence_top_at": "Γ", "distance_to_the_next_valence_band_eV": 0.0}, "structure": {"cell": {"a": 5.599, "c": 11.249}, "sites": [["Zn", "2a", 0, 0, 0], ["In", "2c", 0, 0.5, 0.25], ["Al", "2d", 0, 0.5, 0.75], ["Se", "8g", 0.2208, 0.2523, 0.6148]], "relaxed_in": "r²SCAN+rVV10", "starting_structure": "a calculated one from the Alexandria database"}, "ground_state": {"method": "r²SCAN+rVV10", "program": "dft", "energy_above_hull_meV_per_atom": 1, "magnetic_order": "none"}, "notes_on_the_results": {"notes": ["Two bands meet at the valence top, to within 5 meV."]}, "run_times": {"this_property": ["r²SCAN+rVV10 single point with band energies (7 atoms, 4×4×4 k-mesh, bands at 49 k-points): 12 s on 4 vCPUs (Intel Xeon).", "r²SCAN+rVV10 single point with band energies, 5 runs (7 atoms, 4×4×4 k-mesh): from 8 s (bands at 258 k-points) to 13 s (bands at 279 k-points) on 16 vCPUs (AMD EPYC), summing to 53 s.", "BoltzTraP2, band interpolation and Boltzmann transport (7 atoms, 4 bands, 815 irreducible k-points): 27 s on 4 vCPUs (AMD EPYC).", "Together these used 17 vCPU-minutes."]}}